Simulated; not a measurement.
{"formula": "La3MnN5", "space_group": "I4/mcm", "property": "electric field gradients and quadrupole couplings", "method": {"name": "r²SCAN", "program": "dft", "known_error": "In our tests on 74 crystals, none a known magnet or with a U, 83 quadrupole couplings lay typically 10% from the measured ones, but small ones can be far off, and in four salts with nearly degenerate d orbitals Fe's Mössbauer splittings were mostly 1.6 to 3 times too large."}, "notes": ["The gradients are for atoms at rest. Vzz is the tensor's principal value of largest size. A coupling is the size of eQVzz/h, for the isotope's tabulated quadrupole moment Q (Stone, IAEA, INDC(NDS)-0833, 2021). A site's number counts its element's sites in the structure's order.", "The gradients are those of the magnetic state, whose order, uneven filling of the orbitals or slight distortion can give a site a gradient or an asymmetry that the structure's symmetry forbids. Where it makes a site's atoms differ, the largest is given. An NQR line leaves out the hyperfine field of that order, which would split it.", "The remaining notes are on the crystal's structure and ground state.", "r²SCAN can give a metal moments that are too large, or that the real one lacks, and can choose the wrong order."], "caution": "Some of these results are doubtful; see the notes after them.", "structure": {"cell": {"a": 6.886, "c": 11.136}, "sites": [["La", "4a", 0, 0, 0.25], ["La", "8h", 0.1762, 0.6762, 0], ["Mn", "4b", 0, 0.5, 0.25], ["N", "4c", 0, 0, 0], ["N", "16l", 0.1402, 0.6402, 0.3433]], "relaxed_in": "r²SCAN", "starting_structure": "a calculated one from the Alexandria database"}, "values": {"sites": {"La1": {"Vzz_1e21_V_per_m2": -9.08, "asymmetry": 0.0, "isotope": "139La", "quadrupole_coupling_size_MHz": 45.2, "highest_NQR_line_MHz": 9.69}, "La2": {"Vzz_1e21_V_per_m2": -20.2, "asymmetry": 0.31, "isotope": "139La", "quadrupole_coupling_size_MHz": 100, "highest_NQR_line_MHz": 21.3}, "Mn": {"Vzz_1e21_V_per_m2": 1.02, "asymmetry": 0.0, "Vzz_axis": "along c", "isotope": "55Mn", "quadrupole_coupling_size_MHz": 8.14, "highest_NQR_line_MHz": 2.44}, "N1": {"Vzz_1e21_V_per_m2": 1.64, "asymmetry": 0.0, "isotope": "14N", "quadrupole_coupling_size_MHz": 0.813, "highest_NQR_line_MHz": 0.61}, "N2": {"Vzz_1e21_V_per_m2": 0.54, "asymmetry": 0.91, "isotope": "14N", "quadrupole_coupling_size_MHz": 0.268, "highest_NQR_line_MHz": 0.262}}}, "ground_state": {"method": "r²SCAN", "program": "dft", "energy_above_hull_meV_per_atom": 0, "magnetic_order": "ferromagnetic"}, "notes_on_the_results": {"notes": ["At Mn, a coarser mesh of k-points changes the gradient by 18%.", "By Löwdin's projections, Mn's d orbitals hold 5.43 electrons, and dxy + dx²−y² − (dxz + dyz)/2 − dz² is +0.07, with z along the axis of Vzz. These counts move charge from anions to cations, so they compare only between sites with like neighbours, and to about 0.03 electron. A positive imbalance makes Vzz more positive, but uneven p orbitals, which aren't counted, often outweigh it.", "At La1, La2, N1 and N2, a coarser mesh of k-points may change the gradient by up to a quarter, or by 0.04 × 10²¹ V/m² where it is small.", "Where the asymmetry is near 1, Vzz's sign and axis say little."]}, "run_times": {"this_property": ["r²SCAN single point with electric field gradients, 2 runs (18 atoms, spin-polarised): 30 s (7×7×7 k-mesh) and 37 s (800 k-points) on 16 vCPUs (AMD EPYC).", "r²SCAN single point (18 atoms, 7×7×7 k-mesh, spin-polarised): 32 s on 16 vCPUs (AMD EPYC).", "Together these used 26 vCPU-minutes."]}}